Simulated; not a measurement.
{"formula": "SnTeS4", "space_group": "C2/m", "property": "spin–orbit splittings at the band edges", "method": {"name": "r²SCAN with spin–orbit coupling", "program": "dft", "known_error": "In our tests on 11 semiconductors with no atom heavier than tellurium, r²SCAN's split-off energies were typically 5% under the measured ones (in Carrier and Wei, arXiv:cond-mat/0403409), while its gaps are usually too narrow, and its spin splittings have had only one test against measurement (Sakano et al., arXiv:1205.3005)."}, "notes": ["The bands, and so the gap, were made self-consistent with spin–orbit coupling, with no atom moved.", "The crystal has an inversion, which with time reversal keeps every level twofold, so no band's spins are split.", "Coordinates of k are in the reciprocal axes of the conventional cell.", "The remaining notes are on the crystal's structure and ground state.", "Without spin–orbit coupling, a narrow gap in r²SCAN+rVV10 of a compound of Sb, Te, Hg or Tl can be too wide as well as too narrow."], "structure": {"cell": {"a": 12.119, "b": 3.724, "c": 6.48, "beta": 100.16}, "sites": [["Sn", "2a", 0, 0, 0], ["Te", "2d", 0, 0.5, 0.5], ["S", "4i", 0.1277, 0, 0.3634], ["S", "4i", 0.3757, 0, 0.1148]], "relaxed_in": "r²SCAN+rVV10", "starting_structure": "a calculated one from the Open Quantum Materials Database"}, "values": {"r²SCAN_gap_without_the_coupling_eV": 0.77, "r²SCAN_gap_with_the_coupling_eV": 0.76, "valence_top_at": "near k = (0.03, 0.14, −0.5)", "conduction_bottom_at": "near k = (0, 0.5, 0.5)", "valence_spin_splitting_meV": 0, "valence_spin_splitting_coefficient_α_eV_Å": 0, "conduction_spin_splitting_meV": 0, "conduction_spin_splitting_coefficient_α_eV_Å": 0}, "ground_state": {"method": "r²SCAN+rVV10", "program": "dft", "energy_above_hull_meV_per_atom": 56, "magnetic_order": "none"}, "notes_on_the_results": {"notes": ["Without the coupling, neither edge is a threefold level that lies clear of the other bands, so no split-off energy is given.", "The remaining notes are on the crystal's structure and ground state.", "The crystal's relaxation began in space group P-1 with 6 atoms in the primitive cell, and ended within 0.03 Å of the higher symmetry of space group C2/m."]}, "run_times": {"this_property": ["r²SCAN single point, 2 runs (6 atoms): 8 s (72 k-points) and 14 s (270 k-points) on 4 vCPUs (Intel Xeon).", "r²SCAN single point with band energies (6 atoms, 160 k-points, bands at 240 k-points): 5 s on 16 vCPUs (Intel Xeon).", "r²SCAN single point with band energies, 3 runs (6 atoms, 160 k-points): from 10 s (bands at 26 k-points) to 14 s (bands at 39 k-points) on 4 vCPUs (Intel Xeon), summing to 36 s.", "r²SCAN+SOC single point with band energies (6 atoms, 120 k-points, with a search for the band edges over many further k-points): 16 s on 16 vCPUs (Intel Xeon).", "Together these used 9.5 vCPU-minutes."]}}